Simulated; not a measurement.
{"formula": "AgInSnSe4", "space_group": "I-4", "property": "lattice thermal conductivity", "of": {"temperature_K": 600}, "method": {"name": "the phonons' Boltzmann equation with three-phonon, four-phonon and isotope scattering, and wave-like tunnelling between branches, on forces from r²SCAN+rVV10", "program": "The DFT code, phono3py 4.13 and FourPhonon 1.3, with our own scripts for the force constants", "known_error": "In our test of r²SCAN near 300 K on 7 crystals with such strongly damped phonons, it was typically a factor of 1.4 from the measured value, and mostly too low."}, "notes": ["The crystal is taken as perfectly ordered, and any mixing of its elements on one kind of site, as in a solid solution, would usually lower the conductivity, and greatly if their masses differ widely.", "The conductivity is a mean over directions, for the perfect lattice as it is at 0 K, whether or not that survives to this temperature.", "The force constants were fitted to the forces in 206 randomly displaced supercells, with Born charges found by perturbation theory with r²SCAN.", "The strongest bonds set the cubic forces' share, which says little of a loosely held atom.", "The carriers' medians are weighted by the heat that each mode carries, and that of the free path needn't be the product of the other two. These medians follow whichever modes still carry the heat, so more scattering can raise them.", "Branches are counted from the lowest at each wavevector.", "The phonons' mesh has 1,694 wavevectors, and a listed mode's share of the heat is that of all its equivalent wavevectors together. The modes nearest Γ also stand for the longer waves that the mesh misses, so their shares, and those of the lowest frequencies, depend on the mesh. The four-phonon rates are sampled at random, so the lifetime and share of a mode that is scattered mostly that way can be far off.", "Tunnelling between branches is in the conductivity, and is left out of the shares of the heat and of the medians.", "Wavevectors q are in the reciprocal axes of the conventional cell.", "The values leave out spin–orbit coupling.", "The remaining notes are on the crystal's structure and ground state.", "r²SCAN+rVV10 puts Cu's and Ag's filled d levels too high, so such a compound's gap is typically 0.6 to 1.1 eV too narrow, and can close."], "caution": "Some of these results are doubtful; see the notes after them.", "structure": {"cell": {"a": 5.866, "c": 11.311}, "sites": [["Ag", "2a", 0, 0, 0], ["In", "2c", 0, 0.5, 0.25], ["Sn", "2b", 0, 0, 0.5], ["Se", "8g", 0.218, 0.2672, 0.6374]], "relaxed_in": "r²SCAN+rVV10", "starting_structure": "a calculated one from the Materials Project"}, "values": {"conductivity_W_per_m_K": 0.91, "conductivity_by_axis_W_per_m_K": {"a": 0.91, "b": 0.91, "c": 0.91}, "isotopically_pure_conductivity_W_per_m_K": 0.91, "conductivity_in_100_nm_grains_W_per_m_K": 0.68, "frequency_below_which_heat_is_carried_in_100_nm_grains_cm-1": {"50%": 27, "90%": 56}, "percent_of_heat_by_the_lowest_three_branches_in_100_nm_grains": 85, "lattice_thermal_diffusivity_mm2_per_s": 0.62, "isochoric_heat_capacity_MJ_per_m3_K": 1.47, "heat_carriers": {"median_free_path_nm": 29, "median_speed_km_per_s": 1.6, "median_lifetime_ps": 15, "percent_of_heat_capacity_that_carries_half_the_heat": 0.66}, "frequency_below_which_heat_is_carried_cm-1": {"50%": 23, "90%": 48}, "percent_of_heat_by_frequency_cm-1": {"0 to 10": 9, "10 to 20": 28, "20 to 30": 32, "30 to 40": 17, "40 to 50": 5, "50 to 60": 3, "60 to 70": 1, "70 to 80": 2, "over 80": 3}, "percent_of_heat_by_branch": {"1": 35, "2": 30, "3": 24, "4": 1, "5": 2, "6": 2, "7 to 21": 6}, "modes_that_carry_the_most_heat": [{"branch": 3, "at": "q = (1/11, 0, 0)", "equivalent_wavevectors": 4, "frequency_cm-1": 14, "speed_km_per_s": 2.7, "lifetime_ps": 44, "percent_of_heat": 4.0}, {"branch": 3, "at": "q = (1/11, 0, 1/7)", "equivalent_wavevectors": 8, "frequency_cm-1": 21, "speed_km_per_s": 3.0, "lifetime_ps": 21, "percent_of_heat": 3.7}, {"branch": 3, "at": "q = (0, 0, 1/7)", "equivalent_wavevectors": 2, "frequency_cm-1": 12, "speed_km_per_s": 2.9, "lifetime_ps": 80, "percent_of_heat": 3.0}, {"branch": 1, "at": "q = (1/11, 0, 1/7)", "equivalent_wavevectors": 8, "frequency_cm-1": 8, "speed_km_per_s": 1.3, "lifetime_ps": 82, "percent_of_heat": 2.9}, {"branch": 1, "at": "q = (1/11, 0, 0)", "equivalent_wavevectors": 4, "frequency_cm-1": 9, "speed_km_per_s": 1.8, "lifetime_ps": 64, "percent_of_heat": 2.7}, {"branch": 2, "at": "q = (1/11, 0, 0)", "equivalent_wavevectors": 4, "frequency_cm-1": 10, "speed_km_per_s": 1.9, "lifetime_ps": 60, "percent_of_heat": 2.6}, {"branch": 2, "at": "q = (1/11, 0, 1/7)", "equivalent_wavevectors": 8, "frequency_cm-1": 14, "speed_km_per_s": 2.0, "lifetime_ps": 31, "percent_of_heat": 2.4}, {"branch": 2, "at": "q = (1/11, 1/11, 1/7)", "equivalent_wavevectors": 8, "frequency_cm-1": 13, "speed_km_per_s": 1.7, "lifetime_ps": 44, "percent_of_heat": 2.3}], "heat_capacity_weighted_anharmonic_linewidth_percent_of_frequency": 5.1, "that_linewidth_without_four_phonon_scattering_percent": 2.3, "cubic_forces_at_classical_thermal_displacements_percent_of_harmonic": 29, "four_phonon_percent_of_heat_carrying_phonons_scattering": 30, "tunnelling_percent_of_conductivity": 10}, "ground_state": {"method": "r²SCAN+rVV10", "program": "dft", "energy_above_hull_meV_per_atom": 6, "magnetic_order": "none"}, "notes_on_the_results": {"notes": ["The conductivity would be 48% higher without four-phonon scattering, and unchanged in the relaxation-time approximation.", "Our own correction for the longest sound waves, which phono3py's mesh samples poorly, gives 11% of the conductivity.", "The grains' walls are taken to scatter every phonon. The conductivity in grains includes 0.09 W/(m K) of tunnelling, which was calculated again with the walls' scattering added to the modes' widths.", "Tunnelling isn't calculated again for the mean values without four-phonon scattering and with one isotope of each element, but is held at 0.09 W/(m K).", "By the fitted force constants, the lowest optical mode at Γ is 44 cm⁻¹, moving the atoms mostly perpendicular to c, with 47% of its kinetic energy on Ag, 38% on Se and 15% on In; and the lowest mode of the waves that double the cell, at q = (1/2, 0, 1/2), is 33 cm⁻¹, with 40% of its kinetic energy on Se, 24% on Ag, 21% on In and 15% on Sn. Under 40 cm⁻¹ the fit can be off by tens of cm⁻¹, and can hide a weak instability. A mode can be low because its atoms are heavy, so these shares needn't show which atom is held most loosely.", "At 600 K its phonons are strongly damped. Heat then also shifts their frequencies, which is left out, and can change the value by a third or more.", "A separate calculation of its harmonic spectrum, by frozen waves, found no imaginary mode at its own wavevectors."]}, "run_times": {"this_property": ["Drawing of randomly displaced supercells: 1 s on 4 vCPUs (AMD EPYC).", "r²SCAN+rVV10 single point, 210 runs: from 9 s (21 atoms, 9 k-points) to 2.3 min (28 atoms, 12 k-points) on 4 vCPUs, summing to 1.9 h.", "r²SCAN DFPT permittivity and Born charges with their ground state (7 atoms, 128 k-points, 432-point k-mesh for the density and further k-points of its own for the field's response): 3.4 min on 4 vCPUs (AMD EPYC 9R45).", "phono3py and FourPhonon, phonon Boltzmann transport with three-phonon scattering and randomly sampled four-phonon processes, after a fit of force constants to given forces (7 atoms, 1,694 three-phonon q-points): 5.7 min on 16 vCPUs (AMD EPYC).", "Together these used 9.4 vCPU-hours."]}}